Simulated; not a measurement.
{"material": "amorphous SiO₂/largely crystalline HfO₂ with an oxide layer of 50% Gd and 50% Nb", "family": "dipole layers between amorphous silica and largely crystalline hafnia", "design": {"dopant": "Nb", "codopant": "Gd", "share": 50}, "added_cations_1e14_per_cm2": {"Gd": 3.63, "Nb": 3.63}, "method": "Learned potentials made this structure. NEP89 quenched the two films, and PET-MAD relaxed them, and then, with every mass set to 25 u, melted the middle of the stack at 5000 K, held it at 3200 K for 4.5 ps, cooled it to 1400 K in 9 ps and then to 100 K, and relaxed it. r²SCAN in VASP at 420 eV (PAW, Γ point, dipole correction) then relaxed it for up to 12 steps, towards 0.12 eV/Å. Atoms tagged 0 stayed where the potentials put them, and those tagged 2 moved as one body. A threshold shift is the vacuum step of a blank, which is the same stack with a layer of HfO₂, less this stack's. The learned potential is poor for open 4f shells, so it melted Y in place of Gd, and only the DFT relaxation tells the two apart. There Gd is trivalent, with its 4f electrons held in the core, so their levels are left out of the gap. Our DFT code has no PAW file of Eu, Gd or Yb with 4f in the core, so VASP calculated these cells. The undoped ones are our DFT code's.", "check_against_measurements": "This method missed its check: for six elements, differences between mean shifts were 0.32 V off, where 0.25 was allowed and predicting no change gives 0.44. That supports a large change's direction, and not its size. The other quantities are unchecked. Measured with Gd alone, in other stacks: about −0.35 V from a cap of unknown dose, though +0.11 V without the gate's silicon overlayer (Caraveo-Frescas et al., Applied Physics Letters, 2012). No measured shift was compared for Nb.", "limits": "There is no silicon channel, gate metal or fixed charge, and the layer was put at the interface by hand. The potentials have no explicit long-range electrostatics. PET-MAD's energies favour large dipoles more than r²SCAN's do, so it probably exaggerates differences between layers. The slab's free faces can set its gap. The melt's height is fixed by an assumed volume for each oxide, which the added thickness mostly repeats.", "note": "This is one small glass. Its step scatters from glass to glass by 0.6 to 1.2 V, depending on the layer, so only the mean of many is a prediction. A state's shares are of its weight inside VASP's PAW spheres, and another division would give other shares.", "zero_of_the_shifts": "The blank only adds HfO₂ to HfO₂, which should shift nothing, yet its vacuum step lies 0.26 ± 0.05 V from that of the stack with no layer, for an unknown cause. So the zero of these shifts is unsure by about that much, and those from the blank were mostly more negative than the measured ones. This layer's mean shift is negative from the blank and positive from the stack with no layer, so the calculation doesn't show which way it moves a threshold.", "threshold_shift_of_all_cells_V": {"mean": -0.213, "standard_error": 0.074, "cells": 127, "mean_from_the_stack_with_no_layer": 0.05}, "r2SCAN": {"vacuum_step_hafnia_less_silica_eV": -0.44, "slab_gap_eV": 2.82, "highest_filled_state_shares": {"O": 0.91, "Si": 0.0, "Hf": 0.07, "Nb": 0.02, "Gd": 0.0}, "lowest_empty_state_shares": {"O": 0.17, "Si": 0.01, "Hf": 0.04, "Nb": 0.78, "Gd": 0.01}, "threshold_shift_V": -1.415, "largest_force_left_eV_per_angstrom": 0.498, "dopants": {"Gd": {"effective_coordination_number": 5.94, "oxygen_bond_angstrom": 2.301, "share_of_its_oxygens_on_Si": 0.15, "share_of_its_oxygens_on_Hf": 0.8}, "Nb": {"effective_coordination_number": 4.68, "oxygen_bond_angstrom": 1.95, "share_of_its_oxygens_on_Si": 0.29, "share_of_its_oxygens_on_Hf": 0.53}}, "Si_O_Si_bridges": 44, "oxygens_on_one_Si": 8, "O_O_bonds": 0}, "structure_from_the_learned_potentials": {"cell_angstrom": [10.5, 10.5, 30.0], "elements": "O O O O O O O O O O Si O O Si O Si O Si Si Si O O Si O Si Si O O O O O O O O O Si Si Si Si O O O O Si Si Si Si O O O O O O Si O Si Si Si O Si Si O O O Si O O O O O O O Hf O O Hf O O O Hf Hf O Hf O Hf Hf Hf Hf O Hf O O Hf O O O Hf Hf Hf O O O O O O O O O O O O Hf Hf O Hf Hf O O O Hf O O Hf O O O O O Hf O O O O O O Hf O O Hf O O O O Hf Nb O Gd O O O O O Nb O O O O O Gd Gd Nb O O O Gd Nb O O", "tags": "000000101001100110010111001110000001011111110011010100101011101010111111111211222211112211212122112222211112221211221211111121212122122122112222111111111111111111111111", "positions_angstrom": [[5.554, 1.892, 6.454], [6.562, 4.452, 5.946], [10.26, 9.547, 7.891], [0.335, 1.472, 9.01], [4.855, 10.169, 7.818], [3.696, 0.195, 5.478], [6.237, 4.59, 10.648], [0.95, 10.071, 5.564], [1.242, 8.013, 12.668], [6.982, 8.707, 7.919], [5.445, 3.518, 6.748], [3.505, 7.072, 13.749], [4.08, 1.153, 12.03], [2.313, 3.588, 6.382], [0.058, 5.784, 8.157], [3.522, 7.703, 9.936], [10.085, 3.984, 12.442], [0.138, 5.9, 6.542], [1.889, 1.726, 8.614], [4.657, 7.536, 12.719], [4.656, 7.613, 8.723], [4.141, 7.024, 11.247], [1.915, 6.901, 13.702], [8.148, 3.694, 9.622], [2.177, 0.62, 5.938], [10.296, 10.442, 9.22], [3.959, 4.993, 16.081], [1.857, 0.404, 12.111], [6.622, 1.67, 10.358], [8.821, 9.131, 5.861], [3.919, 3.954, 6.29], [5.776, 3.847, 8.338], [0.394, 7.495, 6.192], [2.238, 0.575, 7.546], [6.264, 9.827, 5.678], [3.066, 0.268, 10.981], [7.304, 8.705, 6.306], [2.657, 1.603, 12.921], [0.824, 6.074, 9.592], [6.86, 6.818, 15.67], [8.729, 0.092, 9.8], [8.466, 6.064, 13.688], [3.317, 9.316, 10.299], [1.125, 4.3, 12.059], [7.601, 5.665, 6.388], [6.919, 4.729, 9.142], [7.278, 0.19, 10.541], [4.818, 9.108, 12.84], [7.612, 5.646, 8.01], [2.203, 6.952, 9.381], [9.173, 5.46, 5.941], [9.323, 8.788, 12.126], [2.057, 3.175, 7.929], [10.387, 9.056, 6.348], [0.568, 9.526, 10.348], [5.102, 0.3, 6.334], [8.44, 9.669, 13.121], [5.566, 8.991, 8.684], [1.192, 4.738, 10.48], [0.196, 8.347, 11.441], [7.132, 3.146, 10.788], [7.103, 7.134, 5.851], [6.029, 6.762, 13.088], [1.957, 2.213, 5.515], [7.224, 7.06, 14.143], [1.336, 4.87, 6.032], [6.14, 9.608, 10.085], [7.58, 8.657, 14.031], [2.06, 3.028, 12.454], [10.403, 7.004, 10.563], [2.854, 1.414, 9.852], [7.393, 0.018, 12.185], [4.765, 2.91, 18.98], [10.24, 9.841, 18.786], [1.556, 4.815, 17.607], [1.297, 7.297, 22.99], [4.661, 5.166, 18.693], [6.668, 1.581, 18.928], [8.297, 5.931, 24.466], [10.047, 4.632, 24.095], [4.8, 2.048, 22.993], [4.8, 5.928, 24.462], [9.99, 6.033, 20.411], [8.381, 1.94, 20.878], [1.368, 3.217, 19.064], [6.388, 0.244, 20.439], [6.545, 9.88, 24.092], [6.55, 4.635, 24.093], [8.189, 7.067, 20.858], [6.12, 0.466, 17.18], [6.546, 8.408, 22.7], [1.022, 4.749, 20.331], [1.296, 2.046, 22.994], [1.333, 7.15, 20.915], [1.296, 8.737, 24.515], [8.295, 0.679, 24.469], [5.672, 5.895, 16.966], [10.076, 0.601, 20.371], [10.045, 9.882, 24.093], [3.048, 3.157, 22.709], [10.047, 3.158, 22.707], [8.294, 8.737, 24.512], [4.801, 3.488, 24.519], [4.661, 9.612, 20.701], [1.332, 9.834, 20.796], [4.764, 6.776, 20.784], [6.601, 6.918, 18.578], [4.794, 0.678, 24.465], [10.047, 8.408, 22.703], [3.047, 8.409, 22.703], [6.345, 3.805, 20.0], [8.297, 7.296, 22.988], [2.977, 5.658, 20.328], [8.97, 3.07, 14.906], [4.796, 7.296, 22.988], [3.048, 4.632, 24.095], [1.43, 1.812, 20.718], [1.298, 5.927, 24.463], [7.157, 4.37, 17.354], [6.579, 5.761, 20.261], [8.606, 4.817, 19.724], [10.091, 2.243, 19.013], [1.173, 8.502, 19.321], [3.214, 3.701, 20.036], [8.298, 3.489, 24.519], [8.253, 9.929, 20.436], [10.044, 5.879, 22.507], [3.113, 1.339, 14.425], [8.297, 2.045, 22.995], [4.385, 0.829, 18.535], [1.296, 3.486, 24.522], [3.04, 0.63, 22.508], [2.567, 6.944, 18.746], [3.047, 5.881, 22.509], [10.043, 0.63, 22.51], [3.128, 0.386, 20.347], [4.797, 8.736, 24.516], [6.544, 0.63, 22.509], [8.153, 2.976, 19.121], [4.757, 1.748, 20.849], [1.294, 0.677, 24.467], [6.549, 5.88, 22.505], [6.55, 3.159, 22.706], [3.046, 9.883, 24.093], [8.516, 4.155, 13.497], [0.45, 0.65, 16.283], [8.352, 8.576, 18.698], [6.696, 4.201, 14.508], [6.33, 9.53, 18.627], [4.719, 10.232, 16.002], [8.206, 9.972, 16.8], [1.576, 6.851, 15.313], [2.647, 6.053, 16.775], [8.393, 2.134, 17.12], [9.272, 0.162, 14.07], [4.241, 7.345, 16.924], [1.552, 5.479, 13.049], [10.128, 7.217, 18.814], [5.237, 0.321, 13.921], [4.582, 8.216, 18.919], [9.203, 0.775, 15.91], [2.665, 2.389, 17.87], [5.422, 2.505, 16.868], [7.578, 3.012, 12.315], [2.789, 0.617, 16.733], [7.023, 3.107, 15.954], [6.9, 1.192, 15.239], [2.668, 9.611, 18.543]]}, "structure_after_r2SCAN": {"cell_angstrom": [10.5, 10.5, 30.0], "elements": "O O O O O O O O O O Si O O Si O Si O Si Si Si O O Si O Si Si O O O O O O O O O Si Si Si Si O O O O Si Si Si Si O O O O O O Si O Si Si Si O Si Si O O O Si O O O O O O O Hf O O Hf O O O Hf Hf O Hf O Hf Hf Hf Hf O Hf O O Hf O O O Hf Hf Hf O O O O O O O O O O O O Hf Hf O Hf Hf O O O Hf O O Hf O O O O O Hf O O O O O O Hf O O Hf O O O O Hf Nb O Gd O O O O O Nb O O O O O Gd Gd Nb O O O Gd Nb O O", "tags": "000000101001100110010111001110000001011111110011010100101011101010111111111211222211112211212122112222211112221211221211111121212122122122112222111111111111111111111111", "positions_angstrom": [[5.554, 1.892, 6.454], [6.562, 4.452, 5.946], [10.26, 9.547, 7.891], [0.335, 1.472, 9.01], [4.855, 10.169, 7.818], [3.696, 0.195, 5.478], [6.295, 4.607, 10.667], [0.95, 10.071, 5.564], [1.332, 8.042, 12.609], [6.982, 8.707, 7.919], [5.445, 3.518, 6.748], [3.584, 7.142, 13.743], [4.11, 1.152, 11.976], [2.313, 3.588, 6.382], [0.058, 5.784, 8.157], [3.518, 7.685, 9.924], [10.198, 4.054, 12.558], [0.138, 5.9, 6.542], [1.889, 1.726, 8.614], [4.708, 7.522, 12.653], [4.656, 7.613, 8.723], [4.14, 6.977, 11.214], [1.997, 6.927, 13.655], [8.169, 3.696, 9.58], [2.177, 0.62, 5.938], [10.296, 10.442, 9.22], [3.965, 5.116, 15.787], [1.888, 0.41, 12.099], [6.652, 1.704, 10.381], [8.821, 9.131, 5.861], [3.919, 3.954, 6.29], [5.776, 3.847, 8.338], [0.394, 7.495, 6.192], [2.238, 0.575, 7.546], [6.264, 9.827, 5.678], [3.085, 0.248, 10.957], [7.304, 8.705, 6.306], [2.705, 1.641, 12.853], [0.812, 6.085, 9.589], [6.777, 6.893, 15.612], [8.731, 0.093, 9.787], [8.54, 6.138, 13.772], [3.32, 9.298, 10.273], [1.199, 4.33, 12.021], [7.601, 5.665, 6.388], [6.919, 4.729, 9.142], [7.285, 0.211, 10.534], [4.855, 9.098, 12.683], [7.612, 5.646, 8.01], [2.196, 6.947, 9.365], [9.173, 5.46, 5.941], [9.4, 8.84, 12.167], [2.057, 3.175, 7.929], [10.387, 9.056, 6.348], [0.596, 9.545, 10.332], [5.102, 0.3, 6.334], [8.482, 9.724, 13.123], [5.566, 8.991, 8.684], [1.16, 4.726, 10.431], [0.239, 8.372, 11.437], [7.21, 3.168, 10.805], [7.103, 7.134, 5.851], [6.115, 6.797, 12.996], [1.957, 2.213, 5.515], [7.255, 7.111, 14.11], [1.336, 4.87, 6.032], [6.15, 9.634, 10.066], [7.604, 8.709, 14.013], [2.125, 3.043, 12.343], [10.405, 7.031, 10.56], [2.868, 1.392, 9.828], [7.43, 0.035, 12.165], [4.472, 3.116, 18.924], [9.965, 10.028, 18.744], [1.54, 4.629, 17.514], [0.991, 7.558, 22.89], [4.199, 5.174, 18.296], [6.349, 1.876, 18.942], [7.991, 6.192, 24.365], [9.741, 4.893, 23.994], [4.493, 2.309, 22.892], [4.493, 6.19, 24.362], [9.719, 6.258, 20.34], [8.115, 2.23, 20.803], [1.061, 3.383, 19.12], [6.022, 0.464, 20.363], [6.239, 10.142, 23.992], [6.244, 4.896, 23.992], [7.942, 7.345, 20.762], [6.061, 0.647, 17.185], [6.24, 8.669, 22.6], [0.717, 4.974, 20.242], [0.99, 2.307, 22.894], [1.038, 7.402, 20.808], [0.99, 8.998, 24.415], [7.989, 0.94, 24.369], [5.532, 6.088, 16.901], [9.743, 0.822, 20.306], [9.739, 10.144, 23.992], [2.742, 3.419, 22.608], [9.741, 3.419, 22.606], [7.988, 8.999, 24.412], [4.494, 3.749, 24.419], [4.312, 9.88, 20.604], [1.085, 10.091, 20.623], [4.476, 6.95, 20.621], [6.299, 7.034, 18.553], [4.488, 0.94, 24.364], [9.741, 8.669, 22.602], [2.741, 8.67, 22.602], [5.984, 4.132, 19.858], [7.99, 7.557, 22.887], [2.669, 5.908, 20.262], [8.938, 3.125, 15.055], [4.49, 7.558, 22.888], [2.742, 4.893, 23.994], [1.036, 2.085, 20.754], [0.992, 6.188, 24.363], [6.943, 4.488, 17.272], [6.361, 6.005, 20.276], [8.291, 5.05, 19.728], [9.779, 2.467, 18.909], [0.924, 8.71, 19.182], [2.952, 3.992, 20.015], [7.992, 3.75, 24.419], [7.962, 10.22, 20.36], [9.738, 6.14, 22.407], [3.144, 1.426, 14.365], [7.991, 2.307, 22.894], [4.326, 0.856, 18.407], [0.99, 3.747, 24.422], [2.734, 0.891, 22.408], [2.302, 7.076, 18.62], [2.741, 6.142, 22.408], [9.737, 0.891, 22.409], [2.779, 0.688, 20.179], [4.491, 8.998, 24.416], [6.238, 0.892, 22.408], [7.853, 3.22, 19.059], [4.437, 1.992, 20.733], [0.988, 0.939, 24.366], [6.243, 6.142, 22.405], [6.244, 3.42, 22.605], [2.74, 10.145, 23.993], [8.586, 4.203, 13.579], [0.35, 0.963, 16.342], [8.123, 8.746, 18.643], [6.652, 4.284, 14.313], [6.168, 9.718, 18.609], [4.702, 10.295, 15.995], [8.071, 10.115, 16.72], [1.535, 6.831, 15.223], [2.618, 5.983, 16.72], [7.934, 2.168, 17.137], [9.264, 0.247, 14.084], [4.079, 7.458, 16.822], [1.754, 5.523, 12.911], [9.917, 7.37, 18.722], [5.234, 0.27, 13.886], [4.324, 8.502, 18.767], [9.093, 0.996, 15.887], [2.432, 2.135, 18.468], [5.058, 2.616, 16.747], [7.764, 3.031, 12.289], [2.797, 0.853, 16.674], [6.694, 3.217, 15.853], [6.782, 1.359, 15.117], [2.399, 9.776, 18.35]]}, "run_times": ["melt and quench of 2 cells with the learned potential PET-MAD, 64 runs (168 atoms): 2,176 to 6,065 s each on 4 vCPUs (AMD EPYC, Intel Xeon).", "r²SCAN relaxation in VASP, 128 runs (168 atoms): 936 to 8,833 s each on 16 vCPUs (AMD EPYC, Intel Xeon).", "HSE06 single point in VASP, 4 runs (168 atoms): 1,689 to 2,091 s each on 16 vCPUs (AMD EPYC)."]}